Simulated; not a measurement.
{"material": "amorphous Y₂Zn₂O₅ on GaN", "family": "amorphous insulators on GaN and silicon carbide", "design": {"channel": "GaN", "host": "Zn", "guest": "Y", "share": 0.5, "nitrogen": 0}, "what": "one periodic stack of amorphous Y₂Zn₂O₅ and GaN(0001), with two interfaces", "formula": "Ga120Y26Zn26H18N120O74", "method": "Quenched from the melt with the learned potential PET-MAD, and partly relaxed in r²SCAN with the channel's inner planes held. The barriers use this stack's line-up, HSE06 edges for the channel, and dielectric-dependent PBE0 edges for the vibrating glass. The channel is two mirrored halves, whose backs are capped with hydrogen and face each other across a gap.", "check_against_measurements": {"summary": "Barriers for holes were compared with 18 photoemission values from three groups, mostly of simple oxides on GaN. A change of insulator within one group's values was 0.63 eV off, against 1.03 eV for predicting no change, but among the metal oxides alone it was hardly better than predicting no change. Barriers for electrons failed the same check (1.6 eV off, no better than no change), and oxynitrides, the interface's own dipole and the other properties are unchecked.", "properties": {"barrier for holes": {"bar": "missed, with an error in a change of 0.63 eV, where 0.5 was allowed and predicting no change gives 1.03", "least_change_taken_as_resolved": "0.65 eV"}}, "failed": {"barrier for electrons": "an error in a change of 1.63 eV, against a bar of 0.50 and 1.60 for predicting no change"}}, "known_limit": "Against 12 measured cases on GaN and SiC, ten of this method's conduction edges were within about 0.8 eV, as often high as low. MgO's was about 3 eV too low, and that of an oxide of Al and Ti 1.5 eV too high. So a change in the barrier for electrons between insulators was no better than predicting none.", "caveats": ["By our own rule, a cell is partly crystallised if its cations' strongest Bragg peak is over half a perfect crystal's. Glassy ones have 0.15 to 0.4 of it, and some lie between.", "The hybrid's gaps of these glasses can miss those of real films by about 2 eV either way. Silica's is 9.9 eV against a measured 8.9 (Afanas'ev and Stesmans, 2000), and MgO's barriers on GaN are 2.3 eV for holes and 0.1 for electrons, against a measured 1.2 and 2.8 (Supardan and colleagues, 2019)."], "against_photoemission": "This very pair wasn't compared. In the check's ZnO on GaN, the barrier for holes is 0.71 eV below one group's measured value. This design may miss by another amount.", "quench_ps": 13.8, "partly_crystallised": false, "strongest_bragg_peak_of_the_cations": 0.251, "barriers_ev": {"electrons": 1.003, "holes": 0.379}, "r2scan_gap_at_one_k_point_ev": 1.892, "largest_force_left_ev_angstrom": 0.071, "structure_from_learned_potential": {"lattice_angstrom": [[9.567, 5.524, 0.0], [-9.567, 5.524, 0.0], [0.0, 0.0, 46.916]], "sites_fractional": [["Ga", 0.0017, 0.5071, 0.5886], ["Ga", 0.1763, 0.8441, 0.5979], ["Ga", 0.9989, 0.0006, 0.5995], ["Ga", 0.1668, 0.3355, 0.5992], ["Ga", 0.3336, 0.6688, 0.5966], ["Ga", 0.3373, 0.1707, 0.5983], ["Ga", 0.5044, 0.5063, 0.5988], ["Ga", 0.6641, 0.8359, 0.598], ["Ga", 0.5021, 0.006, 0.5978], ["Ga", 0.6733, 0.338, 0.5981], ["Ga", 0.834, 0.6737, 0.5992], ["Ga", 0.832, 0.1697, 0.5992], ["N", 0.1691, 0.6731, 0.5832], ["N", 0.3391, 0.008, 0.5832], ["N", 0.166, 0.1685, 0.5855], ["N", 0.3335, 0.4999, 0.5846], ["N", 0.4992, 0.8368, 0.5839], ["N", 0.5056, 0.3394, 0.585], ["N", 0.6682, 0.6718, 0.5842], ["N", 0.8342, 0.0042, 0.5854], ["N", 0.6704, 0.1712, 0.5841], ["N", 0.8348, 0.5079, 0.5836], ["N", 0.0036, 0.8376, 0.585], ["N", 0.9999, 0.3366, 0.5849], ["Ga", 0.1695, 0.6701, 0.5412], ["Ga", 0.3346, 0.0015, 0.5424], ["Ga", 0.1665, 0.1662, 0.5434], ["Ga", 0.3337, 0.4994, 0.543], ["Ga", 0.5007, 0.8345, 0.5426], ["Ga", 0.5003, 0.334, 0.5432], ["Ga", 0.6666, 0.6672, 0.5429], ["Ga", 0.8336, 0.0002, 0.5433], ["Ga", 0.667, 0.1669, 0.5427], ["Ga", 0.8306, 0.5009, 0.5416], ["Ga", 0.0004, 0.834, 0.5433], ["Ga", 1.0, 0.331, 0.542], ["N", 0.0, 0.5, 0.529], ["N", 0.1667, 0.8333, 0.529], ["N", 0.0, 0.0, 0.529], ["N", 0.1667, 0.3333, 0.529], ["N", 0.3333, 0.6667, 0.529], ["N", 0.3333, 0.1667, 0.529], ["N", 0.5, 0.5, 0.529], ["N", 0.6667, 0.8333, 0.529], ["N", 0.5, 0.0, 0.529], ["N", 0.6667, 0.3333, 0.529], ["N", 0.8333, 0.6667, 0.529], ["N", 0.8333, 0.1667, 0.529], ["Ga", 0.0, 0.5, 0.4873], ["Ga", 0.1667, 0.8333, 0.4873], ["Ga", 0.0, 0.0, 0.4873], ["Ga", 0.1667, 0.3333, 0.4873], ["Ga", 0.3333, 0.6667, 0.4873], ["Ga", 0.3333, 0.1667, 0.4873], ["Ga", 0.5, 0.5, 0.4873], ["Ga", 0.6667, 0.8333, 0.4873], ["Ga", 0.5, 0.0, 0.4873], ["Ga", 0.6667, 0.3333, 0.4873], ["Ga", 0.8333, 0.6667, 0.4873], ["Ga", 0.8333, 0.1667, 0.4873], ["N", 0.1667, 0.6667, 0.4737], ["N", 0.3333, 1.0, 0.4737], ["N", 0.1667, 0.1667, 0.4737], ["N", 0.3333, 0.5, 0.4737], ["N", 0.5, 0.8333, 0.4737], ["N", 0.5, 0.3333, 0.4737], ["N", 0.6667, 0.6667, 0.4737], ["N", 0.8333, 1.0, 0.4737], ["N", 0.6667, 0.1667, 0.4737], ["N", 0.8333, 0.5, 0.4737], ["N", 0.0, 0.8333, 0.4737], ["N", 1.0, 0.3333, 0.4737], ["Ga", 0.1667, 0.6667, 0.432], ["Ga", 0.3333, 1.0, 0.432], ["Ga", 0.1667, 0.1667, 0.432], ["Ga", 0.3333, 0.5, 0.432], ["Ga", 0.5, 0.8333, 0.432], ["Ga", 0.5, 0.3333, 0.432], ["Ga", 0.6667, 0.6667, 0.432], ["Ga", 0.8333, 1.0, 0.432], ["Ga", 0.6667, 0.1667, 0.432], ["Ga", 0.8333, 0.5, 0.432], ["Ga", 0.0, 0.8333, 0.432], ["Ga", 1.0, 0.3333, 0.432], ["N", 0.0, 0.5, 0.4183], ["N", 0.1667, 0.8333, 0.4183], ["N", 0.0, 0.0, 0.4183], ["N", 0.1667, 0.3333, 0.4183], ["N", 0.3333, 0.6667, 0.4183], ["N", 0.3333, 0.1667, 0.4183], ["N", 0.5, 0.5, 0.4183], ["N", 0.6667, 0.8333, 0.4183], ["N", 0.5, 0.0, 0.4183], ["N", 0.6667, 0.3333, 0.4183], ["N", 0.8333, 0.6667, 0.4183], ["N", 0.8333, 0.1667, 0.4183], ["Ga", 0.0, 0.5, 0.3766], ["Ga", 0.1667, 0.8333, 0.3766], ["Ga", 0.0, 0.0, 0.3766], ["Ga", 0.1667, 0.3333, 0.3766], ["Ga", 0.3333, 0.6667, 0.3766], ["Ga", 0.3333, 0.1667, 0.3766], ["Ga", 0.5, 0.5, 0.3766], ["Ga", 0.6667, 0.8333, 0.3766], ["Ga", 0.5, 0.0, 0.3766], ["Ga", 0.6667, 0.3333, 0.3766], ["Ga", 0.8333, 0.6667, 0.3766], ["Ga", 0.8333, 0.1667, 0.3766], ["N", 0.1667, 0.6667, 0.363], ["N", 0.3333, 1.0, 0.363], ["N", 0.1667, 0.1667, 0.363], ["N", 0.3333, 0.5, 0.363], ["N", 0.5, 0.8333, 0.363], ["N", 0.5, 0.3333, 0.363], ["N", 0.6667, 0.6667, 0.363], ["N", 0.8333, 1.0, 0.363], ["N", 0.6667, 0.1667, 0.363], ["N", 0.8333, 0.5, 0.363], ["N", 0.0, 0.8333, 0.363], ["N", 1.0, 0.3333, 0.363], ["H", 0.3333, 1.0, 0.3412], ["H", 0.1667, 0.1667, 0.3412], ["H", 0.3333, 0.5, 0.3412], ["H", 0.5, 0.8333, 0.3412], ["H", 0.6667, 0.6667, 0.3412], ["H", 0.6667, 0.1667, 0.3412], ["H", 0.8333, 0.5, 0.3412], ["H", 0.0, 0.8333, 0.3412], ["H", 1.0, 0.3333, 0.3412], ["Ga", 0.9992, 0.4972, 0.0008], ["Ga", 0.1688, 0.8306, 0.0076], ["Ga", 0.0006, 0.9946, 0.9987], ["Ga", 0.1677, 0.3293, 0.0004], ["Ga", 0.3382, 0.6678, 0.9975], ["Ga", 0.3303, 0.1598, 0.0014], ["Ga", 0.4973, 0.4936, 0.9991], ["Ga", 0.6686, 0.8256, 0.0002], ["Ga", 0.5044, 0.9965, 0.9975], ["Ga", 0.6663, 0.3297, 0.0004], ["Ga", 0.8347, 0.6606, 0.0012], ["Ga", 0.8347, 0.1596, 0.0004], ["N", 0.1696, 0.6635, 0.0135], ["N", 0.3379, 0.9959, 0.0139], ["N", 0.1639, 0.1608, 0.014], ["N", 0.3343, 0.5003, 0.013], ["N", 0.5028, 0.8306, 0.0128], ["N", 0.4982, 0.328, 0.0138], ["N", 0.6658, 0.6591, 0.0139], ["N", 0.8347, 0.9932, 0.0136], ["N", 0.6671, 0.162, 0.0132], ["N", 0.8333, 0.4946, 0.0146], ["N", 0.0019, 0.8311, 0.0143], ["N", 1.0, 0.3297, 0.0138], ["Ga", 0.1675, 0.6642, 0.056], ["Ga", 0.3363, 0.0015, 0.0561], ["Ga", 0.1659, 0.166, 0.0554], ["Ga", 0.3339, 0.5004, 0.0548], ["Ga", 0.5003, 0.833, 0.0546], ["Ga", 0.5003, 0.3336, 0.0553], ["Ga", 0.6659, 0.6655, 0.0553], ["Ga", 0.8335, 0.9991, 0.0552], ["Ga", 0.6667, 0.1659, 0.0549], ["Ga", 0.8331, 0.499, 0.0558], ["Ga", 0.9987, 0.8336, 0.0563], ["Ga", 1.0, 0.3324, 0.0553], ["N", 0.0, 0.5, 0.069], ["N", 0.1667, 0.8333, 0.069], ["N", 0.0, 0.0, 0.069], ["N", 0.1667, 0.3333, 0.069], ["N", 0.3333, 0.6667, 0.069], ["N", 0.3333, 0.1667, 0.069], ["N", 0.5, 0.5, 0.069], ["N", 0.6667, 0.8333, 0.069], ["N", 0.5, 0.0, 0.069], ["N", 0.6667, 0.3333, 0.069], ["N", 0.8333, 0.6667, 0.069], ["N", 0.8333, 0.1667, 0.069], ["Ga", 0.0, 0.5, 0.1107], ["Ga", 0.1667, 0.8333, 0.1107], ["Ga", 0.0, 0.0, 0.1107], ["Ga", 0.1667, 0.3333, 0.1107], ["Ga", 0.3333, 0.6667, 0.1107], ["Ga", 0.3333, 0.1667, 0.1107], ["Ga", 0.5, 0.5, 0.1107], ["Ga", 0.6667, 0.8333, 0.1107], ["Ga", 0.5, 0.0, 0.1107], ["Ga", 0.6667, 0.3333, 0.1107], ["Ga", 0.8333, 0.6667, 0.1107], ["Ga", 0.8333, 0.1667, 0.1107], ["N", 0.1667, 0.6667, 0.1244], ["N", 0.3333, 1.0, 0.1244], ["N", 0.1667, 0.1667, 0.1244], ["N", 0.3333, 0.5, 0.1244], ["N", 0.5, 0.8333, 0.1244], ["N", 0.5, 0.3333, 0.1244], ["N", 0.6667, 0.6667, 0.1244], ["N", 0.8333, 1.0, 0.1244], ["N", 0.6667, 0.1667, 0.1244], ["N", 0.8333, 0.5, 0.1244], ["N", 0.0, 0.8333, 0.1244], ["N", 1.0, 0.3333, 0.1244], ["Ga", 0.1667, 0.6667, 0.1661], ["Ga", 0.3333, 1.0, 0.1661], ["Ga", 0.1667, 0.1667, 0.1661], ["Ga", 0.3333, 0.5, 0.1661], ["Ga", 0.5, 0.8333, 0.1661], ["Ga", 0.5, 0.3333, 0.1661], ["Ga", 0.6667, 0.6667, 0.1661], ["Ga", 0.8333, 1.0, 0.1661], ["Ga", 0.6667, 0.1667, 0.1661], ["Ga", 0.8333, 0.5, 0.1661], ["Ga", 0.0, 0.8333, 0.1661], ["Ga", 1.0, 0.3333, 0.1661], ["N", 0.0, 0.5, 0.1797], ["N", 0.1667, 0.8333, 0.1797], ["N", 0.0, 0.0, 0.1797], ["N", 0.1667, 0.3333, 0.1797], ["N", 0.3333, 0.6667, 0.1797], ["N", 0.3333, 0.1667, 0.1797], ["N", 0.5, 0.5, 0.1797], ["N", 0.6667, 0.8333, 0.1797], ["N", 0.5, 0.0, 0.1797], ["N", 0.6667, 0.3333, 0.1797], ["N", 0.8333, 0.6667, 0.1797], ["N", 0.8333, 0.1667, 0.1797], ["Ga", 0.0, 0.5, 0.2214], ["Ga", 0.1667, 0.8333, 0.2214], ["Ga", 0.0, 0.0, 0.2214], ["Ga", 0.1667, 0.3333, 0.2214], ["Ga", 0.3333, 0.6667, 0.2214], ["Ga", 0.3333, 0.1667, 0.2214], ["Ga", 0.5, 0.5, 0.2214], ["Ga", 0.6667, 0.8333, 0.2214], ["Ga", 0.5, 0.0, 0.2214], ["Ga", 0.6667, 0.3333, 0.2214], ["Ga", 0.8333, 0.6667, 0.2214], ["Ga", 0.8333, 0.1667, 0.2214], ["N", 0.1667, 0.6667, 0.2351], ["N", 0.3333, 1.0, 0.2351], ["N", 0.1667, 0.1667, 0.2351], ["N", 0.3333, 0.5, 0.2351], ["N", 0.5, 0.8333, 0.2351], ["N", 0.5, 0.3333, 0.2351], ["N", 0.6667, 0.6667, 0.2351], ["N", 0.8333, 1.0, 0.2351], ["N", 0.6667, 0.1667, 0.2351], ["N", 0.8333, 0.5, 0.2351], ["N", 0.0, 0.8333, 0.2351], ["N", 1.0, 0.3333, 0.2351], ["H", 0.3333, 1.0, 0.2568], ["H", 0.1667, 0.1667, 0.2568], ["H", 0.3333, 0.5, 0.2568], ["H", 0.5, 0.8333, 0.2568], ["H", 0.6667, 0.6667, 0.2568], ["H", 0.6667, 0.1667, 0.2568], ["H", 0.8333, 0.5, 0.2568], ["H", 0.0, 0.8333, 0.2568], ["H", 1.0, 0.3333, 0.2568], ["O", 0.5221, 0.2758, 0.8031], ["O", 0.5251, 0.1611, 0.6842], ["Y", 0.0583, 0.3607, 0.8005], ["O", 0.1524, 0.4626, 0.6939], ["Zn", 0.5829, 0.9704, 0.776], ["O", 0.8497, 0.6656, 0.9631], ["O", 0.6297, 0.8319, 0.7632], ["Y", 0.362, 0.3117, 0.8297], ["O", 0.9758, 0.9533, 0.7527], ["O", 0.3473, 0.3408, 0.6858], ["Zn", 0.6996, 0.8962, 0.8315], ["O", 0.8315, 0.3388, 0.6934], ["Zn", 0.6885, 0.5993, 0.8232], ["Y", 0.8351, 0.3203, 0.9408], ["Zn", 0.4899, 0.6336, 0.86], ["Y", 0.5648, 0.4221, 0.7683], ["Zn", 0.6745, 0.6342, 0.9456], ["O", 0.2719, 0.4646, 0.851], ["O", 0.4477, 0.2015, 0.9121], ["Y", 0.1934, 0.0722, 0.7319], ["O", 0.6531, 0.8425, 0.6375], ["Y", 0.9821, 0.6793, 0.8524], ["O", 0.4769, 0.7654, 0.8292], ["O", 0.7472, 0.93, 0.692], ["O", 0.2255, 0.7569, 0.8553], ["O", 0.642, 0.0893, 0.7427], ["O", 0.8338, 0.685, 0.6378], ["Y", 0.4374, 0.6451, 0.7817], ["O", 0.1684, 0.1862, 0.9045], ["O", 0.217, 0.5835, 0.7961], ["O", 0.0018, 0.6018, 0.8952], ["Zn", 0.4863, 0.3077, 0.9474], ["O", 0.5024, 0.4821, 0.9595], ["O", 0.5128, 0.5178, 0.6383], ["Y", 0.9769, 0.4106, 0.6625], ["O", 0.1278, 0.4628, 0.908], ["O", 0.9976, 0.3063, 0.7552], ["O", 0.4984, 0.5136, 0.8073], ["Zn", 0.8155, 0.2856, 0.7519], ["O", 0.2174, 0.9803, 0.7725], ["Zn", 0.472, 0.8325, 0.652], ["O", 0.8564, 0.3851, 0.79], ["Y", 0.0762, 0.0059, 0.8039], ["Y", 0.8484, 0.5501, 0.7118], ["O", 0.6867, 0.0597, 0.8428], ["O", 0.0062, 0.5005, 0.9615], ["O", 0.3185, 0.1414, 0.9626], ["Y", 0.0279, 0.8078, 0.6625], ["O", 0.7086, 0.3513, 0.6365], ["Zn", 0.4105, 0.1116, 0.7815], ["O", 0.3223, 0.6639, 0.6353], ["Y", 0.6165, 0.3681, 0.8856], ["O", 0.5159, 0.0149, 0.6369], ["Y", 0.2032, 0.6693, 0.7114], ["Y", 0.4516, 0.9652, 0.8461], ["O", 0.678, 0.8123, 0.9606], ["Y", 0.2905, 0.4128, 0.8959], ["Zn", 0.2656, 0.6234, 0.8362], ["Zn", 0.6913, 0.0724, 0.8856], ["Zn", 0.822, 0.0097, 0.6547], ["O", 0.4349, 0.9593, 0.7975], ["Y", 0.5313, 0.3432, 0.662], ["O", 0.1945, 0.994, 0.6885], ["Y", 0.6901, 0.7051, 0.6699], ["O", 0.0019, 0.987, 0.9588], ["Zn", 0.5716, 0.206, 0.7234], ["O", 0.0276, 0.6208, 0.6797], ["Y", 0.7332, 0.2949, 0.8288], ["Zn", 0.8027, 0.8257, 0.7737], ["Zn", 0.1707, 0.4921, 0.9489], ["Zn", 0.7899, 0.805, 0.8865], ["Y", 0.2146, 0.0404, 0.8861], ["O", 0.9862, 0.9951, 0.6398], ["O", 0.5431, 0.1933, 0.8565], ["O", 0.4996, 0.98, 0.9585], ["Zn", 0.3924, 0.0292, 0.9341], ["O", 0.763, 0.4985, 0.8461], ["O", 0.8577, 0.9314, 0.8096], ["O", 0.3449, 0.181, 0.6373], ["O", 0.7825, 0.2761, 0.896], ["Zn", 0.0671, 0.3033, 0.7201], ["O", 0.436, 0.5027, 0.7503], ["Y", 0.5546, 0.8708, 0.7182], ["O", 0.2354, 0.0697, 0.8406], ["O", 0.167, 0.2346, 0.8031], ["Zn", 0.6739, 0.1792, 0.6587], ["O", 0.9623, 0.3887, 0.8413], ["O", 0.715, 0.3874, 0.7421], ["O", 0.4901, 0.6634, 0.6928], ["O", 0.4173, 0.2094, 0.744], ["O", 0.4756, 0.9319, 0.8943], ["O", 0.2053, 0.8638, 0.6358], ["O", 0.0325, 0.738, 0.8075], ["O", 0.1497, 0.3361, 0.6387], ["Zn", 0.3546, 0.9952, 0.6656], ["Zn", 0.4688, 0.4886, 0.7125], ["Y", 0.5306, 0.8285, 0.9309], ["O", 0.7436, 0.6301, 0.9083], ["Y", 0.1699, 0.1636, 0.664], ["O", 0.6642, 0.3252, 0.9609], ["O", 0.4202, 0.6518, 0.8994], ["O", 0.8782, 0.7681, 0.6978], ["O", 0.7578, 0.6284, 0.7811], ["O", 0.8387, 0.1813, 0.6396], ["Y", 0.9705, 0.7376, 0.9244], ["Y", 0.2419, 0.7076, 0.8993], ["Y", 0.3308, 0.5111, 0.6623], ["O", 0.8352, 0.1481, 0.9609], ["Zn", 0.1643, 0.1617, 0.9452], ["O", 0.2083, 0.8769, 0.9192], ["O", 0.3566, 0.7575, 0.747], ["O", 0.4623, 0.4154, 0.871], ["O", 0.6414, 0.5075, 0.6943], ["O", 0.3326, 0.6718, 0.9577], ["Y", 0.2094, 0.7777, 0.7791], ["O", 0.385, 0.8476, 0.6882], ["O", 0.7473, 0.943, 0.9061], ["Zn", 0.8441, 0.9931, 0.943], ["O", 0.9913, 0.8514, 0.8815], ["Zn", 0.9063, 0.5791, 0.7807], ["Zn", 0.978, 0.4091, 0.8808], ["Zn", 0.8959, 0.9438, 0.7161], ["O", 0.0612, 0.1409, 0.7052], ["O", 0.174, 0.3288, 0.9614], ["O", 0.0426, 0.6489, 0.7444], ["O", 0.6897, 0.7321, 0.8516]]}, "structure_after_r2scan": {"lattice_angstrom": [[9.567, 5.524, 0.0], [-9.567, 5.524, 0.0], [0.0, 0.0, 46.916]], "sites_fractional": [["Ga", 0.0005, 0.5064, 0.5887], ["Ga", 0.1751, 0.8436, 0.5982], ["Ga", 0.9972, 0.9996, 0.5997], ["Ga", 0.1655, 0.3348, 0.5993], ["Ga", 0.3327, 0.6685, 0.5968], ["Ga", 0.3352, 0.1697, 0.5984], ["Ga", 0.5031, 0.5056, 0.599], ["Ga", 0.6625, 0.8349, 0.5981], ["Ga", 0.5016, 0.0061, 0.5982], ["Ga", 0.6712, 0.3368, 0.5982], ["Ga", 0.8327, 0.673, 0.5993], ["Ga", 0.8306, 0.169, 0.5993], ["N", 0.1683, 0.6728, 0.5833], ["N", 0.3384, 0.0075, 0.5834], ["N", 0.1644, 0.1678, 0.5854], ["N", 0.3325, 0.4995, 0.5846], ["N", 0.4982, 0.8368, 0.5839], ["N", 0.5037, 0.3386, 0.585], ["N", 0.667, 0.6712, 0.5842], ["N", 0.8328, 0.0034, 0.5853], ["N", 0.6694, 0.1706, 0.5839], ["N", 0.8334, 0.507, 0.5837], ["N", 0.0025, 0.8372, 0.585], ["N", 0.9988, 0.3359, 0.5847], ["Ga", 0.1695, 0.6702, 0.5415], ["Ga", 0.3347, 0.0016, 0.5426], ["Ga", 0.1663, 0.1661, 0.5436], ["Ga", 0.3337, 0.4994, 0.5431], ["Ga", 0.5006, 0.8346, 0.5428], ["Ga", 0.5, 0.3339, 0.5434], ["Ga", 0.6664, 0.6672, 0.543], ["Ga", 0.8334, 0.0, 0.5434], ["Ga", 0.6667, 0.1667, 0.5429], ["Ga", 0.8304, 0.501, 0.5418], ["Ga", 0.0003, 0.8341, 0.5435], ["Ga", 0.9998, 0.3309, 0.5421], ["N", 0.0, 0.5, 0.529], ["N", 0.1667, 0.8333, 0.529], ["N", 0.0, 0.0, 0.529], ["N", 0.1667, 0.3333, 0.529], ["N", 0.3333, 0.6667, 0.529], ["N", 0.3333, 0.1667, 0.529], ["N", 0.5, 0.5, 0.529], ["N", 0.6667, 0.8333, 0.529], ["N", 0.5, 0.0, 0.529], ["N", 0.6667, 0.3333, 0.529], ["N", 0.8333, 0.6667, 0.529], ["N", 0.8333, 0.1667, 0.529], ["Ga", 0.0, 0.5, 0.4873], ["Ga", 0.1667, 0.8333, 0.4873], ["Ga", 0.0, 0.0, 0.4873], ["Ga", 0.1667, 0.3333, 0.4873], ["Ga", 0.3333, 0.6667, 0.4873], ["Ga", 0.3333, 0.1667, 0.4873], ["Ga", 0.5, 0.5, 0.4873], ["Ga", 0.6667, 0.8333, 0.4873], ["Ga", 0.5, 0.0, 0.4873], ["Ga", 0.6667, 0.3333, 0.4873], ["Ga", 0.8333, 0.6667, 0.4873], ["Ga", 0.8333, 0.1667, 0.4873], ["N", 0.1667, 0.6667, 0.4737], ["N", 0.3333, 1.0, 0.4737], ["N", 0.1667, 0.1667, 0.4737], ["N", 0.3333, 0.5, 0.4737], ["N", 0.5, 0.8333, 0.4737], ["N", 0.5, 0.3333, 0.4737], ["N", 0.6667, 0.6667, 0.4737], ["N", 0.8333, 1.0, 0.4737], ["N", 0.6667, 0.1667, 0.4737], ["N", 0.8333, 0.5, 0.4737], ["N", 0.0, 0.8333, 0.4737], ["N", 1.0, 0.3333, 0.4737], ["Ga", 0.1667, 0.6667, 0.432], ["Ga", 0.3333, 1.0, 0.432], ["Ga", 0.1667, 0.1667, 0.432], ["Ga", 0.3333, 0.5, 0.432], ["Ga", 0.5, 0.8333, 0.432], ["Ga", 0.5, 0.3333, 0.432], ["Ga", 0.6667, 0.6667, 0.432], ["Ga", 0.8333, 1.0, 0.432], ["Ga", 0.6667, 0.1667, 0.432], ["Ga", 0.8333, 0.5, 0.432], ["Ga", 0.0, 0.8333, 0.432], ["Ga", 1.0, 0.3333, 0.432], ["N", 0.0, 0.5, 0.4183], ["N", 0.1667, 0.8333, 0.4183], ["N", 0.0, 0.0, 0.4183], ["N", 0.1667, 0.3333, 0.4183], ["N", 0.3333, 0.6667, 0.4183], ["N", 0.3333, 0.1667, 0.4183], ["N", 0.5, 0.5, 0.4183], ["N", 0.6667, 0.8333, 0.4183], ["N", 0.5, 0.0, 0.4183], ["N", 0.6667, 0.3333, 0.4183], ["N", 0.8333, 0.6667, 0.4183], ["N", 0.8333, 0.1667, 0.4183], ["Ga", 0.0, 0.5, 0.3766], ["Ga", 0.1667, 0.8333, 0.3766], ["Ga", 0.0, 0.0, 0.3766], ["Ga", 0.1667, 0.3333, 0.3766], ["Ga", 0.3333, 0.6667, 0.3766], ["Ga", 0.3333, 0.1667, 0.3766], ["Ga", 0.5, 0.5, 0.3766], ["Ga", 0.6667, 0.8333, 0.3766], ["Ga", 0.5, 0.0, 0.3766], ["Ga", 0.6667, 0.3333, 0.3766], ["Ga", 0.8333, 0.6667, 0.3766], ["Ga", 0.8333, 0.1667, 0.3766], ["N", 0.1667, 0.6667, 0.363], ["N", 0.3333, 1.0, 0.363], ["N", 0.1667, 0.1667, 0.363], ["N", 0.3333, 0.5, 0.363], ["N", 0.5, 0.8333, 0.363], ["N", 0.5, 0.3333, 0.363], ["N", 0.6667, 0.6667, 0.363], ["N", 0.8333, 1.0, 0.363], ["N", 0.6667, 0.1667, 0.363], ["N", 0.8333, 0.5, 0.363], ["N", 0.0, 0.8333, 0.363], ["N", 1.0, 0.3333, 0.363], ["H", 0.3333, 1.0, 0.3412], ["H", 0.1667, 0.1667, 0.3412], ["H", 0.3333, 0.5, 0.3412], ["H", 0.5, 0.8333, 0.3412], ["H", 0.6667, 0.6667, 0.3412], ["H", 0.6667, 0.1667, 0.3412], ["H", 0.8333, 0.5, 0.3412], ["H", 0.0, 0.8333, 0.3412], ["H", 1.0, 0.3333, 0.3412], ["Ga", 0.9977, 0.4968, 0.0009], ["Ga", 0.1675, 0.8309, 0.0071], ["Ga", 0.9984, 0.995, 0.9982], ["Ga", 0.1661, 0.3289, 0.0005], ["Ga", 0.3355, 0.6671, 0.9972], ["Ga", 0.3284, 0.16, 0.0013], ["Ga", 0.4964, 0.4946, 0.9997], ["Ga", 0.6664, 0.8265, 0.9999], ["Ga", 0.5024, 0.9964, 0.9971], ["Ga", 0.664, 0.3299, 0.0003], ["Ga", 0.8331, 0.6607, 0.0008], ["Ga", 0.8333, 0.1616, 0.9999], ["N", 0.1681, 0.6639, 0.0136], ["N", 0.3368, 0.9963, 0.0138], ["N", 0.1621, 0.1602, 0.0141], ["N", 0.3325, 0.5003, 0.0131], ["N", 0.5005, 0.8305, 0.0127], ["N", 0.4964, 0.328, 0.014], ["N", 0.6654, 0.6608, 0.0139], ["N", 0.8331, 0.9945, 0.0132], ["N", 0.6653, 0.162, 0.0131], ["N", 0.8316, 0.495, 0.0146], ["N", 0.0005, 0.8317, 0.014], ["N", 0.9989, 0.3296, 0.014], ["Ga", 0.1674, 0.6645, 0.0558], ["Ga", 0.3362, 0.0014, 0.0558], ["Ga", 0.1655, 0.1659, 0.0553], ["Ga", 0.3335, 0.5005, 0.0547], ["Ga", 0.4999, 0.8331, 0.0544], ["Ga", 0.5001, 0.3335, 0.0553], ["Ga", 0.6659, 0.6658, 0.0551], ["Ga", 0.8333, 0.9994, 0.0548], ["Ga", 0.6664, 0.1658, 0.0546], ["Ga", 0.8328, 0.499, 0.0556], ["Ga", 0.9985, 0.8338, 0.0559], ["Ga", 0.9997, 0.3323, 0.0552], ["N", 0.0, 0.5, 0.069], ["N", 0.1667, 0.8333, 0.069], ["N", 0.0, 0.0, 0.069], ["N", 0.1667, 0.3333, 0.069], ["N", 0.3333, 0.6667, 0.069], ["N", 0.3333, 0.1667, 0.069], ["N", 0.5, 0.5, 0.069], ["N", 0.6667, 0.8333, 0.069], ["N", 0.5, 0.0, 0.069], ["N", 0.6667, 0.3333, 0.069], ["N", 0.8333, 0.6667, 0.069], ["N", 0.8333, 0.1667, 0.069], ["Ga", 0.0, 0.5, 0.1107], ["Ga", 0.1667, 0.8333, 0.1107], ["Ga", 0.0, 0.0, 0.1107], ["Ga", 0.1667, 0.3333, 0.1107], ["Ga", 0.3333, 0.6667, 0.1107], ["Ga", 0.3333, 0.1667, 0.1107], ["Ga", 0.5, 0.5, 0.1107], ["Ga", 0.6667, 0.8333, 0.1107], ["Ga", 0.5, 0.0, 0.1107], ["Ga", 0.6667, 0.3333, 0.1107], ["Ga", 0.8333, 0.6667, 0.1107], ["Ga", 0.8333, 0.1667, 0.1107], ["N", 0.1667, 0.6667, 0.1244], ["N", 0.3333, 1.0, 0.1244], ["N", 0.1667, 0.1667, 0.1244], ["N", 0.3333, 0.5, 0.1244], ["N", 0.5, 0.8333, 0.1244], ["N", 0.5, 0.3333, 0.1244], ["N", 0.6667, 0.6667, 0.1244], ["N", 0.8333, 1.0, 0.1244], ["N", 0.6667, 0.1667, 0.1244], ["N", 0.8333, 0.5, 0.1244], ["N", 0.0, 0.8333, 0.1244], ["N", 1.0, 0.3333, 0.1244], ["Ga", 0.1667, 0.6667, 0.1661], ["Ga", 0.3333, 1.0, 0.1661], ["Ga", 0.1667, 0.1667, 0.1661], ["Ga", 0.3333, 0.5, 0.1661], ["Ga", 0.5, 0.8333, 0.1661], ["Ga", 0.5, 0.3333, 0.1661], ["Ga", 0.6667, 0.6667, 0.1661], ["Ga", 0.8333, 1.0, 0.1661], ["Ga", 0.6667, 0.1667, 0.1661], ["Ga", 0.8333, 0.5, 0.1661], ["Ga", 0.0, 0.8333, 0.1661], ["Ga", 1.0, 0.3333, 0.1661], ["N", 0.0, 0.5, 0.1797], ["N", 0.1667, 0.8333, 0.1797], ["N", 0.0, 0.0, 0.1797], ["N", 0.1667, 0.3333, 0.1797], ["N", 0.3333, 0.6667, 0.1797], ["N", 0.3333, 0.1667, 0.1797], ["N", 0.5, 0.5, 0.1797], ["N", 0.6667, 0.8333, 0.1797], ["N", 0.5, 0.0, 0.1797], ["N", 0.6667, 0.3333, 0.1797], ["N", 0.8333, 0.6667, 0.1797], ["N", 0.8333, 0.1667, 0.1797], ["Ga", 0.0, 0.5, 0.2214], ["Ga", 0.1667, 0.8333, 0.2214], ["Ga", 0.0, 0.0, 0.2214], ["Ga", 0.1667, 0.3333, 0.2214], ["Ga", 0.3333, 0.6667, 0.2214], ["Ga", 0.3333, 0.1667, 0.2214], ["Ga", 0.5, 0.5, 0.2214], ["Ga", 0.6667, 0.8333, 0.2214], ["Ga", 0.5, 0.0, 0.2214], ["Ga", 0.6667, 0.3333, 0.2214], ["Ga", 0.8333, 0.6667, 0.2214], ["Ga", 0.8333, 0.1667, 0.2214], ["N", 0.1667, 0.6667, 0.2351], ["N", 0.3333, 1.0, 0.2351], ["N", 0.1667, 0.1667, 0.2351], ["N", 0.3333, 0.5, 0.2351], ["N", 0.5, 0.8333, 0.2351], ["N", 0.5, 0.3333, 0.2351], ["N", 0.6667, 0.6667, 0.2351], ["N", 0.8333, 1.0, 0.2351], ["N", 0.6667, 0.1667, 0.2351], ["N", 0.8333, 0.5, 0.2351], ["N", 0.0, 0.8333, 0.2351], ["N", 1.0, 0.3333, 0.2351], ["H", 0.3333, 1.0, 0.2568], ["H", 0.1667, 0.1667, 0.2568], ["H", 0.3333, 0.5, 0.2568], ["H", 0.5, 0.8333, 0.2568], ["H", 0.6667, 0.6667, 0.2568], ["H", 0.6667, 0.1667, 0.2568], ["H", 0.8333, 0.5, 0.2568], ["H", 0.0, 0.8333, 0.2568], ["H", 1.0, 0.3333, 0.2568], ["O", 0.5138, 0.2733, 0.8028], ["O", 0.5181, 0.1593, 0.6844], ["Y", 0.0527, 0.3637, 0.8027], ["O", 0.1463, 0.4585, 0.6938], ["Zn", 0.574, 0.967, 0.776], ["O", 0.8452, 0.666, 0.9627], ["O", 0.6176, 0.8264, 0.7625], ["Y", 0.3443, 0.3078, 0.8275], ["O", 0.9675, 0.9491, 0.7522], ["O", 0.3424, 0.3391, 0.6853], ["Zn", 0.692, 0.899, 0.8308], ["O", 0.8201, 0.3299, 0.6915], ["Zn", 0.678, 0.6012, 0.8221], ["Y", 0.8305, 0.3264, 0.9398], ["Zn", 0.5004, 0.6407, 0.8631], ["Y", 0.556, 0.4183, 0.7679], ["Zn", 0.6694, 0.6369, 0.9457], ["O", 0.2141, 0.4221, 0.8458], ["O", 0.4381, 0.2056, 0.9122], ["Y", 0.1873, 0.0719, 0.7325], ["O", 0.65, 0.8407, 0.6373], ["Y", 0.9693, 0.6552, 0.8509], ["O", 0.4677, 0.7574, 0.8318], ["O", 0.7404, 0.9275, 0.6917], ["O", 0.217, 0.7499, 0.8561], ["O", 0.6353, 0.0862, 0.7429], ["O", 0.8312, 0.6841, 0.6378], ["Y", 0.4266, 0.6401, 0.7809], ["O", 0.1576, 0.1811, 0.9035], ["O", 0.2112, 0.584, 0.7963], ["O", 0.9884, 0.6006, 0.897], ["Zn", 0.4801, 0.3106, 0.9474], ["O", 0.5013, 0.4847, 0.9606], ["O", 0.509, 0.5161, 0.6383], ["Y", 0.9744, 0.4063, 0.6622], ["O", 0.1087, 0.4547, 0.9085], ["O", 0.9952, 0.314, 0.756], ["O", 0.4876, 0.5111, 0.8063], ["Zn", 0.8067, 0.279, 0.7533], ["O", 0.2075, 0.9755, 0.7725], ["Zn", 0.4691, 0.8329, 0.6522], ["O", 0.8437, 0.3758, 0.7909], ["Y", 0.0633, 0.0038, 0.8028], ["Y", 0.8421, 0.5447, 0.7114], ["O", 0.6777, 0.0616, 0.8434], ["O", 0.0039, 0.4976, 0.962], ["O", 0.3139, 0.1404, 0.9626], ["Y", 0.024, 0.8053, 0.6631], ["O", 0.7022, 0.3488, 0.6365], ["Zn", 0.4013, 0.1058, 0.7819], ["O", 0.3209, 0.6635, 0.6352], ["Y", 0.5954, 0.3677, 0.8845], ["O", 0.5158, 0.016, 0.6372], ["Y", 0.1965, 0.6651, 0.7114], ["Y", 0.4417, 0.9553, 0.8466], ["O", 0.6713, 0.8151, 0.9604], ["Y", 0.2567, 0.4001, 0.8903], ["Zn", 0.2624, 0.6156, 0.8372], ["Zn", 0.6809, 0.0722, 0.8863], ["Zn", 0.8174, 0.0084, 0.6546], ["O", 0.4254, 0.9519, 0.7981], ["Y", 0.5254, 0.34, 0.6619], ["O", 0.1889, 0.9924, 0.689], ["Y", 0.6855, 0.7025, 0.6698], ["O", 0.9956, 0.9877, 0.9583], ["Zn", 0.5638, 0.2023, 0.7237], ["O", 0.0211, 0.6153, 0.6793], ["Y", 0.7135, 0.292, 0.829], ["Zn", 0.7919, 0.8225, 0.7727], ["Zn", 0.1671, 0.4862, 0.9487], ["Zn", 0.7919, 0.815, 0.8853], ["Y", 0.203, 0.0353, 0.8843], ["O", 0.9827, 0.9933, 0.6398], ["O", 0.5205, 0.1862, 0.8567], ["O", 0.4907, 0.9758, 0.9581], ["Zn", 0.3854, 0.0312, 0.9339], ["O", 0.7389, 0.4929, 0.846], ["O", 0.8455, 0.9376, 0.8074], ["O", 0.339, 0.1794, 0.6372], ["O", 0.7667, 0.2756, 0.8954], ["Zn", 0.0608, 0.3, 0.7213], ["O", 0.4257, 0.4968, 0.7498], ["Y", 0.5482, 0.8684, 0.7181], ["O", 0.2178, 0.0738, 0.8394], ["O", 0.1565, 0.2307, 0.7995], ["Zn", 0.6737, 0.182, 0.6602], ["O", 0.953, 0.429, 0.842], ["O", 0.7101, 0.3844, 0.7419], ["O", 0.4856, 0.6616, 0.6927], ["O", 0.4102, 0.2059, 0.7442], ["O", 0.4665, 0.9296, 0.8949], ["O", 0.2015, 0.8631, 0.6361], ["O", 0.0199, 0.7279, 0.8069], ["O", 0.1464, 0.335, 0.6385], ["Zn", 0.3506, 0.9936, 0.6662], ["Zn", 0.4649, 0.4873, 0.7123], ["Y", 0.5199, 0.8228, 0.9301], ["O", 0.7327, 0.6386, 0.9078], ["Y", 0.1647, 0.1612, 0.6644], ["O", 0.659, 0.3254, 0.9611], ["O", 0.3978, 0.6412, 0.8979], ["O", 0.8722, 0.7646, 0.6977], ["O", 0.7483, 0.6254, 0.7803], ["O", 0.8372, 0.1808, 0.6393], ["Y", 0.9614, 0.745, 0.9236], ["Y", 0.2263, 0.7046, 0.9004], ["Y", 0.3268, 0.5093, 0.6625], ["O", 0.8313, 0.1541, 0.9604], ["Zn", 0.1614, 0.1611, 0.9441], ["O", 0.1998, 0.8787, 0.919], ["O", 0.3481, 0.7547, 0.7466], ["O", 0.4479, 0.4283, 0.8688], ["O", 0.6366, 0.5051, 0.6939], ["O", 0.3267, 0.6695, 0.9575], ["Y", 0.1983, 0.7723, 0.7789], ["O", 0.3788, 0.8443, 0.6881], ["O", 0.7394, 0.9451, 0.9059], ["Zn", 0.8367, 0.9959, 0.9428], ["O", 0.9857, 0.8503, 0.8803], ["Zn", 0.8945, 0.5711, 0.7803], ["Zn", 0.9595, 0.41, 0.8815], ["Zn", 0.8896, 0.9414, 0.7156], ["O", 0.0549, 0.1397, 0.7053], ["O", 0.1708, 0.3248, 0.9617], ["O", 0.0342, 0.6439, 0.7438], ["O", 0.6918, 0.7397, 0.8505]]}, "definitions": "The barrier for holes is the channel's valence edge less the insulator's, and that for electrons is the insulator's conduction edge less the channel's. By our own rule, the glass's valence edge passes over one filled level for every 20 anions, which in oxides usually puts it 0.2 to 0.7 eV under the highest, and with nitrogen can put it further. Its conduction edge passes over up to as many empty levels that are spread over fewer than ten atoms.", "run_times": ["r²SCAN and HSE06 on the channel's crystal (4 atoms): 11 s on 16 vCPUs (Intel Xeon).", "melt, quench and vibrations of the glass with PET-MAD, 6 runs (117 atoms): 1,657 to 2,624 s each on 4 vCPUs (AMD EPYC).", "r²SCAN relaxation of the glass in the DFT code, 6 runs (117 atoms): 136 to 1,255 s each on 16 vCPUs (AMD EPYC, Intel Xeon).", "levels of the glass in the DFT code, once with HSE06 and twice with dielectric-dependent PBE0, 6 runs (117 atoms): 314 to 1,320 s each on 16 vCPUs (AMD EPYC, Intel Xeon).", "melt and quench of the insulator on the channel with PET-MAD, 10 runs (294 atoms): 1,247 to 6,400 s each on 16 vCPUs (AMD EPYC, Intel Xeon).", "r²SCAN relaxation of the stack in the DFT code, 10 runs (384 atoms): 388 to 863 s each on 16 vCPUs (Intel Xeon)."]}